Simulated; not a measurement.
{"formula": "SrCuScS3", "space_group": "C2/m", "property": "band gap", "method": {"name": "HSE06, without phonons or spin–orbit coupling, but for the values that name the coupling", "program": "dft", "known_error": "In our tests on 80 compounds of Cu or Ag, HSE06 missed the measured gap by 0.35 eV on average, and was usually too narrow."}, "notes": ["Coordinates of k are in the reciprocal axes of the conventional cell."], "caution": "The crystal's structure or ground state is in some doubt; see the notes after the results.", "values": {"band_gap_eV": 1.38, "gap_type": "indirect", "valence_top_at": "Γ", "conduction_bottom_at": "zone-boundary point k = (1, 0, 0)", "least_direct_gap_eV": 1.45, "least_direct_gap_at": "zone-boundary point k = (1, 0, 0)", "band_gap_with_spin_orbit_eV": 1.37}, "measured": ["Measured on SrScCuS3 (Cmcm): band gap 2.24 eV (powder, diffuse reflectance)."], "structure": {"cell": {"a": 16.734, "b": 3.816, "c": 7.843, "beta": 102.3}, "sites": [["Sr", "4i", 0.1329, 0, 0.5725], ["Cu", "4i", 0.4662, 0, 0.7929], ["Sc", "4i", 0.1637, 0, 0.0808], ["S", "2a", 0, 0, 0], ["S", "2d", 0, 0.5, 0.5], ["S", "4i", 0.3236, 0, 0.1337], ["S", "4i", 0.3258, 0, 0.6938]], "relaxed_in": "r²SCAN", "starting_structure": "a calculated one from the Open Quantum Materials Database"}, "ground_state": {"method": "r²SCAN", "program": "dft", "energy_above_hull_meV_per_atom": 90, "band_gap_eV": 0.57, "magnetic_order": "none"}, "notes_on_the_results": {"notes": ["The gap with spin–orbit coupling is HSE06's, less the 0.01 eV that the coupling takes from the gap in r²SCAN on this structure.", "The remaining notes are on the crystal's structure and ground state.", "The crystal lies 90 meV per atom above another structure of this formula, one from Alexandria in space group Cmcm."]}, "run_times": {"this_property": ["HSE06 single point with band energies (12 atoms, 80 k-points, bands at 3 k-points): 42 s on 16 vCPUs (Intel Xeon).", "r²SCAN+SOC single point with band energies (12 atoms, 80 k-points, with a search for the band edges over many further k-points): 15 s on 16 vCPUs (AMD EPYC).", "Together these used 15 vCPU-minutes.", "Of these, the runs added for a study of the band edges with spin–orbit coupling (methods run: r²SCAN+SOC) used 4.0 vCPU-minutes.", "A calculation may also rest on runs that weren't added for it."]}}